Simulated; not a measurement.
{"formula": "Ti3Nb2C4", "space_group": "C2/m", "property": "optical response and colour of a metal", "method": {"name": "r²SCAN", "program": "dft", "known_error": "In our tests on 21 metals, its reflectance near 633 nm missed the measured one by 4 percentage points in the median, but by 19 to 28 in copper, TiN and AuAl₂, and in an earlier test by 38 in VN."}, "notes": ["The spectrum is that of independent particles, without local fields or spin–orbit coupling. The free electrons' damping isn't calculated, but taken as 0.1 eV. The transitions between bands are smeared by 0.1 eV, and their lifetimes, which would smooth peaks and dips, are left out.", "A reflectance is a flat surface's at normal incidence, and the colour is that of its mirror reflection in daylight. They and ε are means over polarisations. The film is free-standing and has that mean ε, and the sunlight is AM1.5G. The sphere is far smaller than the wavelength, and a value for a range is a mean over photon energy.", "The lowest plasmon is taken as the first energy at which ε₁ rises through zero with an ε₂ under 2, or under 5 if that zero is sharp. The strongest peak of energy loss can lie far higher. Over 8 eV ε₁ often grazes zero, so the plasmon can be many eV wide, and another zero could have counted. Its energy hasn't been tested against measurement."], "values": {"unscreened_plasma_energy_of_free_electrons_eV": 3.21, "least_unscreened_plasma_energy_over_polarisations_eV": 2.75, "polarisation_of_plasmon_and_onset": "in the direction in which the crystal conducts best", "lowest_plasmon_eV": 22.46, "interband_onset_eV": null, "reflectance_percent": {"450 nm": 47, "550 nm": 51, "633 nm": 50, "650 nm": 50}, "permittivity_at_633_nm": {"ε1": 7.3, "ε2": 22}, "interband_ε2": {"0.5 eV": 46, "0.75 eV": 31, "1 eV": 29, "1.25 eV": 24, "1.5 eV": 23, "2 eV": 22, "3 eV": 15, "5 eV": 10}, "colour_CIELAB": {"L*": 76, "a*": 0, "b*": 4, "C*": 4}, "sunlight_absorbed_by_an_opaque_piece_percent": 47, "daylight_through_a_10_nm_film_percent": 22, "width_of_hyperbolic_range_eV": 0.0, "absorption_of_a_small_sphere_in_water_um2_per_um3": {"400 to 700 nm": 12, "700 to 1350 nm": 5.1}, "mean_interband_ε2_from_800_to_2500_nm": 29}, "structure": {"cell": {"a": 10.224, "b": 3.111, "c": 7.549, "beta": 119.14}, "sites": [["Ti", "2a", 0, 0, 0], ["Ti", "4i", 0.2068, 0, 0.8134], ["Nb", "4i", 0.3963, 0, 0.6116], ["C", "4i", 0.2, 0, 0.2977], ["C", "4i", 0.398, 0, 0.1004]], "relaxed_in": "r²SCAN", "starting_structure": "a calculated one from the Alexandria database"}, "ground_state": {"method": "r²SCAN", "program": "dft", "energy_above_hull_meV_per_atom": 4, "magnetic_order": "none"}, "notes_on_the_results": {"notes": ["The free electrons' plasma energy is 3.21 eV (3.7 along b, 3.2 at 16° from a and 2.7 at 13° from c). The plasmon is given for light polarised in the direction in which the crystal conducts best. That polarisation's ε₁ first rises through zero at 0.68 eV, but with an ε₂ of 32 that is too damped to count as a plasmon. The lowest zero that is sharp, or has little loss, is the plasmon at 22.46 eV.", "For light polarised in the direction in which the crystal conducts best, the ε₂ of the transitions between bands is already over 1 at 0.3 eV, the lowest energy that is looked at, so no onset is given. A clear window, in which it stays under 1 just above the plasmon, is looked for only where the plasmon lies under 5 eV.", "At 633 nm, depending on the polarisation, the reflectance runs from 48 to 55%, a contrast of 7 points.", "The absorption of a small sphere of it in water has no strong, clear peak between 0.5 and 5 eV, but rises to 44 μm² per μm³ by 5 eV. The sphere's plasmon needs ε₁ near −3.5 and a small ε₂.", "From 4.08 eV to 4.77 eV, ε₁ is negative for one polarisation and positive for another, and that is the widest of several such stretches. But to count as hyperbolic it has to be larger in size than ε₂ in both, and no such range is 0.05 eV wide. Within that stretch it comes nearest at 4.20 eV, where ε is −1.6 + 15i nearly perpendicular to the bc plane and 1.4 + 12i at 8° from c."]}, "run_times": {"this_property": ["r²SCAN single point with independent-particle optics (9 atoms, 675 k-points, 60 empty bands): 3.0 min on 16 vCPUs (AMD EPYC)."]}}